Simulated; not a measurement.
{"formula": "CuHg(SeO3)2", "space_group": "P2_1/c", "property": "relaxed structure and ground state", "method": {"name": "PBE", "program": "dft", "in_general": "The crystal is relaxed with density functional theory in a plane-wave PAW code, using PBE, a GGA functional, with spin. DFT starts from a learned potential's guess (PET-MAD or PET-OMat) where that lies near the starting structure, and from the starting structure too where the guess goes far. A few collinear magnetic orders are tried wherever a moment survives, and the relaxation keeps the starting symmetry unless such an order lowers it. All this is at 0 K, for perfectly ordered crystals, without zero-point energy, spin–orbit coupling, a Hubbard U or long-range dispersion forces."}, "structure": {"cell": {"a": 7.52, "b": 11.925, "c": 8.041, "beta": 98.62}, "sites": [["Cu", "4e", 0.1908, 0.1065, 0.4744], ["Hg", "4e", 0.2602, 0.0899, 0.004], ["Se", "4e", 0.0535, 0.7079, 0.7522], ["Se", "4e", 0.4347, 0.5797, 0.1706], ["O", "4e", 0.029, 0.648, 0.9415], ["O", "4e", 0.008, 0.5993, 0.6051], ["O", "4e", 0.1425, 0.2138, 0.2877], ["O", "4e", 0.3067, 0.0391, 0.6838], ["O", "4e", 0.3557, 0.0251, 0.3483], ["O", "4e", 0.4724, 0.612, 0.3863]], "relaxed_in": "PBE", "starting_structure": "a measured one from the Crystallography Open Database", "before_relaxation": {"space_group": "P2_1/c", "cell": {"a": 7.583, "b": 10.367, "c": 7.413, "beta": 95.01}, "sites": [["Cu", "4e", 0.1831, 0.082, 0.4806], ["Hg", "4e", 0.2398, 0.055, 0.0091], ["Se", "4e", 0.0682, 0.7185, 0.7444], ["Se", "4e", 0.4515, 0.6086, 0.1905], ["O", "4e", 0.0391, 0.6163, 0.9184], ["O", "4e", 0.0493, 0.6152, 0.5646], ["O", "4e", 0.1355, 0.2121, 0.2869], ["O", "4e", 0.293, 0.0078, 0.7077], ["O", "4e", 0.3685, 0.0153, 0.3411], ["O", "4e", 0.4971, 0.6423, 0.4134]]}}, "values": {"volume_Å3_per_atom": 17.82, "density_g_per_cm3": 4.83, "formation_energy_eV_per_atom": -0.651, "band_gap_eV": 0.98, "least_direct_gap_eV": 0.98, "magnetic_order": "antiferromagnetic", "net_spin_moment_μB_per_formula_unit": 0.0, "largest_atomic_spin_moment_μB": 0.58}, "measured": ["Measured at an unlisted temperature: a = 7.583 Å, b = 10.367 Å, c = 7.413 Å and β = 95.01° (Cao et al., Dalton Transactions, 2015; COD 7035128). The relaxed volume is 22.8% larger. In the measured cell, the relaxed fractional coordinates put the farthest atom 0.48 Å from its measured place."], "notes_on_the_results": {"notes": ["Relaxed CuHg(SeO₃)₂: space group P2_1/c, 40 atoms in the primitive cell, 17.82 Å³ per atom, 4.83 g/cm³", "Neighbours: Cu has 4 O at 1.94 to 1.97 Å [CuO₄, with angles of 89 to 160°]. Hg has 4 O (2 at 2.08 to 2.09 and 2 at 2.72 to 2.86 Å, the nearest two 170° apart) [HgO₄, with angles of 63 to 170°; 2 more O at 2.96 to 2.97 Å]. Se1 and Se2 have 3 O at 1.72 to 1.76 Å [SeO₃ trigonal pyramid]. O1 and O3 have 1 Se at 1.72 to 1.73 Å and 1 Cu at 1.94 to 1.96 Å (Se–O–Cu 123 to 129°). O2 and O6 have 1 Se at 1.75 to 1.76 Å and 1 Hg at 2.08 to 2.09 Å (Se–O–Hg 113 to 114°). O4 and O5 have 1 Se at 1.72 to 1.73 Å, 1 Cu at 1.95 to 1.97 Å (Se–O–Cu 118 to 121°) and 1 Hg at 2.72 to 2.86 Å. The shortest Cu–Hg distance is 3.66 Å and Cu–Cu 3.90 Å.", "The strongest bonds, judged by their lengths, form layers, and the shortest contact between those is O–O at 2.90 Å.", "DFT ends in this structure from a learned potential's guess, which lay near the starting structure.", "Formation energy: −0.651 eV per atom, from fcc Cu (space group Fm-3m), bcc Hg (space group Im-3m; PBE puts this form 12 meV per atom lower than α-Hg), trigonal Se (space group P3_121) and O₂ molecules.", "Magnetism: antiferromagnetic, with no net moment. Spins are opposed in all of the Cu–Cu pairs at 3.90 Å and in all at 5.26 Å. The spins form alternating (100) layers, 2.8 to 4.6 Å apart. The moments within atomic spheres, whose radii are about 0.4 of each atom's shortest bond and so grow with it, are Cu ±0.58, O1 ±0.08, O3 ±0.07, O4 ±0.06, O5 ±0.07 μB.", "This is the lowest state found from 19 collinear starts. On the structure relaxed from parallel spins, rougher runs with fewer k-points give the states these energies in meV per Cu, by the share of Cu–Cu pairs that are opposed: none at 3.89 Å, all at 5.25 Å and none at 5.28 Å, −6.2; this order (all at 3.89 Å, all at 5.25 Å and none at 5.28 Å), −6.2; all at 3.89 Å, all at 5.25 Å and half at 5.28 Å, −4.4; none at 3.89 Å, all at 5.25 Å and half at 5.28 Å, −4.4; parallel, 0. With each relaxed and with the full k-points, this state lies 6.5 meV per Cu below parallel spins. The list leaves out further states, from −3.3 up.", "Band gap (PBE): 0.98 eV, direct, at the zone-boundary point k = (0.5, 0.5, 0). The conduction bands are as low at the zone-boundary point k = (0, 0.5, 0), to within 0.01 eV. Here k is in the reciprocal axes of the conventional cell."]}, "run_times": {"this_calculation": ["The learned potential PET-MAD, first guess at the structure, which DFT may not use (40 atoms): 31 s on 4 vCPUs (AMD EPYC).", "PBE single point, 2 runs (40 atoms): 36 s (24 k-points, light settings) and 55 s (16 k-points, spin-polarised) on 4 vCPUs.", "PBE single point, 22 runs (spin-polarised): from 15 s (40 atoms, 24 k-points, light settings) to 52 s (80 atoms, 12 k-points, light settings) on 16 vCPUs, summing to 10 min.", "PBE relaxation, 6 runs (spin-polarised): from 33 s (40 atoms, 60 k-points, 2 steps) to 3.2 min (80 atoms, 16 k-points, 15 steps) on 16 vCPUs, summing to 10 min.", "PBE single point with band energies, 2 runs (40 atoms, 60 k-points, spin-polarised): 2.6 min (bands at 95 k-points) and 3.1 min (bands at 40 k-points) on 16 vCPUs.", "Together these used 7.2 vCPU-hours."]}}